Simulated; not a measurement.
{"formula": "Fe3Al2Si4", "space_group": "Cmcm", "property": "relaxed structure and ground state", "method": {"name": "r²SCAN+D3", "program": "dft", "in_general": "The crystal is relaxed with density functional theory in a plane-wave PAW code, using r²SCAN+D3, with spin. That is r²SCAN, a meta-GGA functional, with the D3(BJ) correction for dispersion forces. DFT starts from a learned potential's guess (PET-MAD or PET-OMat) where that lies near the starting structure, and from the starting structure too where the guess goes far. A few collinear magnetic orders are tried wherever a moment survives, and the relaxation keeps the starting symmetry unless such an order lowers it. All this is at 0 K, for perfectly ordered crystals, without zero-point energy, spin–orbit coupling or a Hubbard U. D3 adds an attraction between pairs of atoms, whose strength goes by their elements and their numbers of neighbours. It is used with Becke–Johnson damping and without its three-body term. D4 has one, but its pair terms differ too, since they depend on charges and have other fitted numbers. In the binding between layers, chains or molecules, that difference outweighed the triples in about half of 38 crystals that we compared. For some elements the pairs' strength can change abruptly with the number of neighbours, which put steps of up to 75 meV per atom in the energies of their measured crystals as we scaled the cells. Such steps turned up with Cr, Mn, Fe, Co, Ni, Ge, Mo, Tc, Ru, Pd, In, Sn, W, Re, Tl and Pb, though seldom with some of them.", "caveats": ["r²SCAN puts the magnetic metals Cr, Fe and Co too low in energy beside many of their compounds, so one that has been made can seem unstable, most of all where that element is among its competing phases. In our tests, the formation energies of CoSb, Co₂P, Zr₂Co, HfCo₂, FeGe, FeSi and Cr₃Si lay about 0.1 to 0.2 eV per atom above measured ones, but those of Pt's alloys with Cr or Fe (CrPt₃, FePt, FePt₃ and Fe₃Pt) lay about as far below."]}, "notes": ["r²SCAN puts the magnetic metals Cr, Fe and Co too low in energy beside many of their compounds, so one that has been made can seem unstable, most of all where that element is among its competing phases. In our tests, the formation energies of CoSb, Co₂P, Zr₂Co, HfCo₂, FeGe, FeSi and Cr₃Si lay about 0.1 to 0.2 eV per atom above measured ones, but those of Pt's alloys with Cr or Fe (CrPt₃, FePt, FePt₃ and Fe₃Pt) lay about as far below.", "The dispersion term of r²SCAN+D3 can change abruptly with an atom's number of neighbours. As we scaled measured crystals' cells, this put steps of up to 43 meV per atom in the energies of some with Fe. We didn't check this crystal or its elements' references for such a step. One could make its cell and energy wrong."], "structure": {"cell": {"a": 3.612, "b": 12.058, "c": 9.924}, "sites": [["Fe", "4c", 0, 0.1469, 0.25], ["Fe", "8f", 0, 0.3501, 0.1259], ["Al", "8f", 0, 0.4426, 0.6097], ["Si", "4c", 0, 0.7583, 0.25], ["Si", "4c", 0, 0.9539, 0.25], ["Si", "8f", 0, 0.1806, 0.0132]], "relaxed_in": "r²SCAN+D3", "starting_structure": "a measured one from the Crystallography Open Database", "before_relaxation": {"space_group": "Cmcm", "cell": {"a": 3.669, "b": 12.385, "c": 10.147}, "sites": [["Fe", "4c", 0, 0.1472, 0.25], ["Fe", "8f", 0, 0.351, 0.1254], ["Al", "8f", 0, 0.4425, 0.6086], ["Si", "4c", 0, 0.7604, 0.25], ["Si", "4c", 0, 0.9552, 0.25], ["Si", "8f", 0, 0.1809, 0.015]]}}, "values": {"volume_Å3_per_atom": 12.01, "density_g_per_cm3": 5.13, "formation_energy_eV_per_atom": -0.301, "band_gap_eV": 0.0, "magnetic_order": "none"}, "measured": ["Measured at 293 K: a = 3.669 Å, b = 12.385 Å and c = 10.147 Å (Yanson et al., Acta Crystallographica C, 1996; COD 2005762). The relaxed volume is 6.3% smaller. In the measured cell, the relaxed fractional coordinates put every atom within 0.03 Å of its measured place."], "notes_on_the_results": {"notes": ["Relaxed Fe₃Al₂Si₄: space group Cmcm, 18 atoms in the primitive cell, 12.01 Å³ per atom, 5.13 g/cm³", "Neighbours: Fe1 has 5 Si (2 at 2.25, 1 at 2.33 and 2 at 2.38 Å), 4 Al at 2.52 Å and 2 Fe at 2.74 Å. Fe2 has 7 Si at 2.30 to 2.52 Å, 2 Fe at 2.46 and 2.74 Å and 2 Al at 2.50 and 2.59 Å. Al has 4 Fe (1 at 2.50, 2 at 2.52 and 1 at 2.59 Å), 5 Si (2 at 2.53, 2 at 2.60 and 1 at 2.79 Å) and 2 Al at 2.58 and 2.79 Å. Si1 has 6 Fe (2 at 2.25 and 4 at 2.45 Å), 3 Si (1 at 2.36 and 2 at 2.71 Å) and 2 Al at 2.79 Å. Si2 has 5 Fe (1 at 2.33 and 4 at 2.52 Å), 1 Si at 2.36 Å and 4 Al at 2.60 Å. Si3 has 4 Fe (2 at 2.30, 1 at 2.33 and 1 at 2.38 Å), 3 Si (2 at 2.48 and 1 at 2.71 Å) and 2 Al at 2.53 Å.", "Formation energy: −0.301 eV per atom, from ferromagnetic bcc Fe (space group Im-3m), fcc Al (space group Fm-3m) and Si (space group Fd-3m).", "Magnetism: no moments. No lower state came from starting with parallel or opposed spins.", "Band gap (r²SCAN+D3): none, so it is a metal. Its electrons could fill whole bands, but these overlap the next by at least 1.65 eV. The density of states at the Fermi level, averaged over about 0.1 eV, is 0.16 per eV per atom."]}, "run_times": {"this_calculation": ["r²SCAN+D3 single point, 3 runs (18 atoms): from 11 s (180 k-points, light settings) to 18 s (81 k-points, spin-polarised) on 4 vCPUs (AMD EPYC), summing to 43 s.", "r²SCAN+D3 single point, 14 runs: from 5 s (18 atoms, 180 k-points, spin-polarised, light settings) to 19 s (36 atoms, 96 k-points, spin-polarised, light settings) on 16 vCPUs, summing to 2.8 min.", "r²SCAN+D3 relaxation, 5 runs (18 atoms, 180 k-points): from 18 s (7 steps) to 37 s (spin-polarised, 8 steps) on 16 vCPUs, summing to 2.2 min.", "r²SCAN+D3 single point, 3 runs (18 atoms, 180 k-points, spin-polarised, light settings): 24 s to 1.9 min each on 16 vCPUs, summing to 3.8 min.", "r²SCAN+D3 single point with band energies (18 atoms, 192 k-points, bands at 187 k-points): 11 s on 16 vCPUs (AMD EPYC).", "s-dftd3, D3 dispersion energies at several volumes (18 atoms): 1 s on 4 vCPUs (AMD EPYC).", "Together these used 2.4 vCPU-hours."]}}